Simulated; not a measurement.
{"material": "Sb(0001) on TiSi(110) (FeB structure)", "family": "metal films on silicides and a germanide", "design": {"metal": "Sb(0001)", "substrate": "TiSi(110)"}, "interface": "Sb(0001) on TiSi(110) (FeB structure)", "metal_structure": "α-arsenic", "model": "A clean film on a clean face, at 0 K. It is strained to a common cell with at least six of its atoms to a layer, and never to a smaller one or a multiple of that, even where the two lattices match, so it usually meets the face at many different sites. The work of adhesion is the work to part them, or twice the metal's surface energy if that is less. The contact angle follows from it by the Young–Dupré equation.", "method": "r²SCAN+rVV10 with PAW at 450 eV, in the DFT code. The learned potential PET-MAD searched for the face's reconstruction and the film's placing, and DFT relaxed the lowest that it found, with the ceramic's lower half held and the film's outer layers rigid. There is no dipole correction. Each material's crystal and surface energy, and an insulator's band edges, were calculated once beforehand, and aren't among this design's timed runs.", "check_against_measurements": {"summary": "No measurement of wetting was found for these crystals, so the values are unchecked. On insulating oxides and halides, the same method's changes were 0.73 J/m² off, against 0.84 for predicting none.", "properties": {}}, "warnings": ["To fit the cell, the film is strained by over 7% in one direction, far more than a thick film would hold. The work to part is that strained film's, while the metal's surface energy, which sets the contact angle and caps the work of adhesion, is the unstrained one."], "caution": "Some of these results are doubtful; see the notes after them.", "work_of_adhesion_J_per_m2": 0.6, "work_to_part_J_per_m2": 1.25, "work_to_part_before_sides_relax_J_per_m2": 2.06, "work_to_part_by_PET_MAD_J_per_m2": 1.02, "given_back_as_sides_relax_J_per_m2": {"film": 0.69, "ceramic": 0.12}, "contact_angle_degrees": 0, "metal_surface_energy_J_per_m2": 0.3, "ceramic_surface_energy_mean_of_both_faces_J_per_m2": 2.13, "first_layer_above_highest_ceramic_atom_angstrom": 1.42, "first_layer_to_nearest_ceramic_atom": {"Sb–Ti": {"least_angstrom": 2.75, "mean_angstrom": 2.84, "film_atoms": 9, "film_atoms_near_the_least": 9, "near_means_within_angstrom": 0.35}, "Sb–Si": {"least_angstrom": 2.64, "mean_angstrom": 2.85, "film_atoms": 9, "film_atoms_near_the_least": 9, "near_means_within_angstrom": 0.35}}, "in_the_top_angstrom_of_a_cell_of_the_bare_face": "2 Ti and 2 Si", "area_angstrom2": 148.2, "film_principal_strains": [0.0938, -0.0721], "angle_as_laid_between_film_shortest_in_plane_bond_and_face_shortest_repeat_degrees": 20.5, "k_mesh": [2, 2, 1], "crystals": ["TiSi is indexed in Pnma, with a = 6.490 Å, b = 3.627 Å, c = 4.982 Å, as DFT relaxed it. It started from the Materials Project's entry mp-7092, which PET-MAD relaxed first.", "Sb is indexed in R-3m, with a = 4.328 Å, c = 11.344 Å, as DFT relaxed it. It started from the Crystallography Open Database's entry 9009655, which PET-MAD relaxed first."], "structure_relaxed_by_PET_MAD": {"cell_angstrom": [[-7.435, 9.964, 0.0], [-7.435, -9.964, 0.0], [0.0, 0.0, 31.095]], "elements": ["Ti", "Ti", "Ti", "Ti", "Si", "Si", "Si", "Si", "Si", "Si", "Si", "Si", "Ti", "Ti", "Ti", "Ti", "Ti", "Ti", "Ti", "Ti", "Si", "Si", "Si", "Si", "Si", "Si", "Si", "Si", "Ti", "Ti", "Ti", "Ti", "Ti", "Ti", "Ti", "Ti", "Si", "Si", "Si", "Si", "Si", "Si", "Si", "Si", "Ti", "Ti", "Ti", "Ti", "Ti", "Ti", "Ti", "Ti", "Si", "Si", "Si", "Si", "Si", "Si", "Si", "Si", "Ti", "Ti", "Ti", "Ti", "Ti", "Ti", "Ti", "Ti", "Si", "Si", "Si", "Si", "Si", "Si", "Si", "Si", "Ti", "Ti", "Ti", "Ti", "Ti", "Ti", "Ti", "Ti", "Si", "Si", "Si", "Si", "Si", "Si", "Si", "Si", "Ti", "Ti", "Ti", "Ti", "Sb", "Sb", "Sb", "Sb", "Sb", "Sb", "Sb", "Sb", "Sb", "Sb", "Sb", "Sb", "Sb", "Sb", "Sb", "Sb", "Sb", "Sb", "Sb", "Sb", "Sb", "Sb", "Sb", "Sb", "Sb", "Sb", "Sb", "Sb", "Sb", "Sb", "Sb", "Sb", "Sb", "Sb", "Sb", "Sb", "Sb", "Sb", "Sb", "Sb", "Sb", "Sb", "Sb", "Sb", "Sb", "Sb", "Sb", "Sb", "Sb", "Sb", "Sb", "Sb", "Sb", "Sb"], "positions_angstrom": [[-4.183, 5.519, 5.5], [-4.183, 0.537, 5.5], [-11.619, 0.537, 5.5], [-4.183, -4.445, 5.5], [-10.778, -1.948, 5.557], [-3.343, 3.033, 5.557], [-10.778, 3.033, 5.557], [-3.343, -1.948, 5.557], [-6.635, 5.724, 5.789], [-6.635, 0.743, 5.789], [-14.07, 0.743, 5.789], [-6.635, -4.239, 5.789], [-13.261, -1.857, 6.436], [-5.826, 3.125, 6.436], [-5.826, -6.839, 6.436], [-5.826, -1.857, 6.436], [-8.749, -3.104, 6.877], [-8.749, -8.086, 6.877], [-8.749, 1.878, 6.877], [-8.749, 6.86, 6.877], [-8.023, -0.672, 7.066], [-8.023, -5.654, 7.066], [-8.023, 4.31, 7.066], [-0.588, -0.672, 7.066], [-11.188, -3.157, 7.554], [-3.753, 1.825, 7.554], [-11.188, 1.825, 7.554], [-3.753, -3.157, 7.554], [-10.446, -0.61, 7.901], [-10.446, -5.592, 7.901], [-10.446, 4.371, 7.901], [-3.01, -0.61, 7.901], [-5.887, 5.627, 8.375], [-5.887, 0.645, 8.375], [-13.323, 0.645, 8.375], [-5.887, -4.337, 8.375], [-12.563, -1.748, 8.849], [-5.128, 3.234, 8.849], [-5.128, -6.729, 8.849], [-5.128, -1.748, 8.849], [-8.335, -4.26, 9.093], [-0.9, 0.722, 9.093], [-8.335, 0.722, 9.093], [-8.335, 5.704, 9.093], [-7.588, -1.851, 9.51], [-7.588, -6.833, 9.51], [-7.588, 3.131, 9.51], [-7.588, 8.113, 9.51], [-10.44, -3.114, 10.03], [-3.013, 1.864, 10.014], [-10.447, 1.865, 10.019], [-3.018, -3.12, 10.004], [-9.705, -0.687, 10.41], [-9.716, -5.657, 10.397], [-9.717, 4.292, 10.395], [-2.286, -0.694, 10.376], [-5.462, 6.732, 10.676], [-5.486, 1.749, 10.652], [-12.918, 1.755, 10.664], [-5.488, -3.234, 10.666], [-12.136, -0.635, 11.117], [-4.717, 4.346, 11.094], [-4.711, -5.625, 11.133], [-4.718, -0.647, 11.112], [-7.594, -4.355, 11.593], [-7.607, -9.342, 11.545], [-7.594, 0.626, 11.561], [-7.607, 5.611, 11.55], [-6.83, 8.156, 11.974], [-6.821, 3.185, 12.021], [-6.84, -6.769, 12.01], [-6.849, -1.804, 11.997], [-9.997, -4.277, 12.42], [-2.6, 0.675, 12.363], [-10.023, 0.732, 12.381], [-10.046, 5.714, 12.351], [-9.291, -1.807, 12.681], [-9.316, -6.872, 12.58], [-9.278, 3.174, 12.646], [-1.855, -1.853, 12.585], [-12.198, -3.146, 13.144], [-4.787, 1.768, 13.056], [-12.218, 1.837, 13.074], [-4.841, -3.154, 13.1], [-11.412, -0.709, 13.696], [-4.014, 4.175, 13.585], [-11.375, 4.276, 13.708], [-3.982, -0.767, 13.674], [-7.274, 6.782, 13.878], [-7.404, 1.774, 13.899], [-7.307, -8.193, 13.865], [-7.5, -3.205, 13.963], [-13.856, -0.623, 14.145], [-6.443, 4.342, 14.267], [-6.414, -5.606, 14.257], [-6.475, -0.676, 14.222], [-9.141, -0.368, 15.54], [-12.424, 2.416, 15.827], [-13.126, -1.233, 16.734], [-16.451, -5.66, 15.406], [-12.74, 6.915, 15.852], [-16.503, 3.215, 15.332], [-16.411, -1.108, 15.307], [-18.735, 5.823, 15.766], [-20.239, 1.788, 15.765], [-10.5, -1.849, 17.72], [-13.858, 1.2, 18.055], [-14.664, -3.102, 18.279], [-9.784, 2.106, 17.106], [-15.347, 5.615, 16.458], [-16.655, 1.092, 17.331], [-9.774, 6.689, 17.001], [-20.852, 4.452, 17.157], [-13.889, 9.359, 17.088], [-6.526, 1.545, 20.303], [-9.005, 4.866, 20.303], [-10.657, 0.438, 20.303], [-12.309, -3.99, 20.303], [-11.483, 8.187, 20.303], [-13.136, 3.759, 20.303], [-14.788, -0.669, 20.303], [-15.614, 7.08, 20.303], [-17.266, 2.652, 20.303], [-8.454, -0.3, 21.814], [-10.932, 3.021, 21.814], [-12.585, -1.407, 21.814], [-14.237, -5.836, 21.814], [-13.411, 6.342, 21.814], [-15.063, 1.914, 21.814], [-16.716, -2.514, 21.814], [-17.542, 5.235, 21.814], [-19.194, 0.807, 21.814], [-10.382, -2.145, 24.085], [-12.86, 1.176, 24.085], [-14.512, -3.252, 24.085], [-8.729, 2.283, 24.085], [-15.339, 4.497, 24.085], [-16.991, 0.069, 24.085], [-11.208, 5.604, 24.085], [-19.469, 3.39, 24.085], [-13.686, 8.925, 24.085], [-6.526, 1.545, 25.595], [-9.005, 4.866, 25.595], [-10.657, 0.438, 25.595], [-12.309, -3.99, 25.595], [-11.483, 8.187, 25.595], [-13.136, 3.759, 25.595], [-14.788, -0.669, 25.595], [-15.614, 7.08, 25.595], [-17.266, 2.652, 25.595]]}, "structure_relaxed_by_DFT": {"cell_angstrom": [[-7.435, 9.964, 0.0], [-7.435, -9.964, 0.0], [0.0, 0.0, 31.095]], "elements": ["Ti", "Ti", "Ti", "Ti", "Si", "Si", "Si", "Si", "Si", "Si", "Si", "Si", "Ti", "Ti", "Ti", "Ti", "Ti", "Ti", "Ti", "Ti", "Si", "Si", "Si", "Si", "Si", "Si", "Si", "Si", "Ti", "Ti", "Ti", "Ti", "Ti", "Ti", "Ti", "Ti", "Si", "Si", "Si", "Si", "Si", "Si", "Si", "Si", "Ti", "Ti", "Ti", "Ti", "Ti", "Ti", "Ti", "Ti", "Si", "Si", "Si", "Si", "Si", "Si", "Si", "Si", "Ti", "Ti", "Ti", "Ti", "Ti", "Ti", "Ti", "Ti", "Si", "Si", "Si", "Si", "Si", "Si", "Si", "Si", "Ti", "Ti", "Ti", "Ti", "Ti", "Ti", "Ti", "Ti", "Si", "Si", "Si", "Si", "Si", "Si", "Si", "Si", "Ti", "Ti", "Ti", "Ti", "Sb", "Sb", "Sb", "Sb", "Sb", "Sb", "Sb", "Sb", "Sb", "Sb", "Sb", "Sb", "Sb", "Sb", "Sb", "Sb", "Sb", "Sb", "Sb", "Sb", "Sb", "Sb", "Sb", "Sb", "Sb", "Sb", "Sb", "Sb", "Sb", "Sb", "Sb", "Sb", "Sb", "Sb", "Sb", "Sb", "Sb", "Sb", "Sb", "Sb", "Sb", "Sb", "Sb", "Sb", "Sb", "Sb", "Sb", "Sb", "Sb", "Sb", "Sb", "Sb", "Sb", "Sb"], "positions_angstrom": [[-4.183, 5.519, 5.5], [-4.183, 0.537, 5.5], [-11.619, 0.537, 5.5], [-4.183, -4.445, 5.5], [-10.778, -1.948, 5.557], [-3.343, 3.033, 5.557], [-10.778, 3.033, 5.557], [-3.343, -1.948, 5.557], [-6.635, 5.724, 5.789], [-6.635, 0.743, 5.789], [-14.07, 0.743, 5.789], [-6.635, -4.239, 5.789], [-13.261, -1.857, 6.436], [-5.826, 3.125, 6.436], [-5.826, -6.839, 6.436], [-5.826, -1.857, 6.436], [-8.749, -3.104, 6.877], [-8.749, -8.086, 6.877], [-8.749, 1.878, 6.877], [-8.749, 6.86, 6.877], [-8.023, -0.672, 7.066], [-8.023, -5.654, 7.066], [-8.023, 4.31, 7.066], [-0.588, -0.672, 7.066], [-11.188, -3.157, 7.554], [-3.753, 1.825, 7.554], [-11.188, 1.825, 7.554], [-3.753, -3.157, 7.554], [-10.446, -0.61, 7.901], [-10.446, -5.592, 7.901], [-10.446, 4.371, 7.901], [-3.01, -0.61, 7.901], [-5.887, 5.627, 8.375], [-5.887, 0.645, 8.375], [-13.323, 0.645, 8.375], [-5.887, -4.337, 8.375], [-12.563, -1.748, 8.849], [-5.128, 3.234, 8.849], [-5.128, -6.729, 8.849], [-5.128, -1.748, 8.849], [-8.335, -4.26, 9.093], [-0.9, 0.722, 9.093], [-8.335, 0.722, 9.093], [-8.335, 5.704, 9.093], [-7.588, -1.851, 9.51], [-7.588, -6.833, 9.51], [-7.588, 3.131, 9.51], [-7.588, 8.113, 9.51], [-10.447, -3.118, 10.016], [-3.022, 1.858, 10.001], [-10.452, 1.857, 10.009], [-3.031, -3.127, 9.998], [-9.702, -0.69, 10.406], [-9.714, -5.663, 10.399], [-9.713, 4.284, 10.4], [-2.291, -0.698, 10.377], [-5.48, 6.733, 10.665], [-5.501, 1.757, 10.648], [-12.93, 1.758, 10.672], [-5.502, -3.227, 10.672], [-12.153, -0.639, 11.116], [-4.741, 4.347, 11.098], [-4.73, -5.633, 11.134], [-4.747, -0.645, 11.098], [-7.603, -4.363, 11.595], [-7.622, -9.355, 11.54], [-7.596, 0.606, 11.569], [-7.616, 5.594, 11.569], [-6.856, 8.139, 11.954], [-6.85, 3.173, 11.997], [-6.85, -6.782, 12.016], [-6.852, -1.812, 12.001], [-10.017, -4.286, 12.409], [-2.624, 0.674, 12.348], [-10.024, 0.726, 12.383], [-10.084, 5.709, 12.339], [-9.298, -1.839, 12.648], [-9.323, -6.885, 12.566], [-9.307, 3.165, 12.653], [-1.873, -1.861, 12.57], [-12.229, -3.139, 13.122], [-4.819, 1.764, 13.065], [-12.219, 1.806, 13.095], [-4.88, -3.172, 13.136], [-11.394, -0.725, 13.698], [-3.98, 4.145, 13.583], [-11.405, 4.265, 13.691], [-3.986, -0.774, 13.66], [-7.292, 6.776, 13.866], [-7.392, 1.786, 13.883], [-7.294, -8.241, 13.869], [-7.516, -3.211, 13.953], [-13.845, -0.68, 14.127], [-6.442, 4.323, 14.222], [-6.465, -5.624, 14.265], [-6.513, -0.669, 14.23], [-9.162, -0.249, 15.609], [-12.403, 2.506, 15.802], [-13.082, -1.262, 16.706], [-16.424, -5.573, 15.37], [-12.811, 6.94, 15.856], [-16.452, 3.096, 15.319], [-16.374, -1.083, 15.286], [-18.845, 5.771, 15.694], [-20.117, 1.706, 15.783], [-10.475, -1.818, 17.739], [-13.815, 1.189, 17.985], [-14.673, -3.107, 18.246], [-9.823, 2.27, 17.128], [-15.382, 5.623, 16.421], [-16.652, 1.071, 17.366], [-9.821, 6.75, 16.984], [-20.902, 4.335, 17.111], [-13.913, 9.41, 17.114], [-6.539, 1.571, 20.16], [-9.017, 4.892, 20.16], [-10.67, 0.464, 20.16], [-12.322, -3.964, 20.16], [-11.496, 8.214, 20.16], [-13.148, 3.785, 20.16], [-14.8, -0.643, 20.16], [-15.626, 7.106, 20.16], [-17.279, 2.678, 20.16], [-8.466, -0.274, 21.67], [-10.945, 3.047, 21.67], [-12.597, -1.381, 21.67], [-14.25, -5.809, 21.67], [-13.423, 6.368, 21.67], [-15.076, 1.94, 21.67], [-16.728, -2.488, 21.67], [-17.554, 5.261, 21.67], [-19.206, 0.833, 21.67], [-10.394, -2.119, 23.941], [-12.873, 1.202, 23.941], [-14.525, -3.226, 23.941], [-8.742, 2.309, 23.941], [-15.351, 4.523, 23.941], [-17.003, 0.095, 23.941], [-11.22, 5.63, 23.941], [-19.482, 3.416, 23.941], [-13.699, 8.952, 23.941], [-6.539, 1.571, 25.451], [-9.017, 4.892, 25.451], [-10.67, 0.464, 25.451], [-12.322, -3.964, 25.451], [-11.496, 8.214, 25.451], [-13.148, 3.785, 25.451], [-14.8, -0.643, 25.451], [-15.626, 7.106, 25.451], [-17.279, 2.678, 25.451]]}, "work_of_adhesion_is_capped": "The calculated work to part is larger than the metal's own work of cohesion, so the work of adhesion is the latter. The work to part is the interface's, and a margin of under about 0.1 J/m² doesn't settle which would break first.", "notes_on_the_results": {"warnings": ["The first layer's atoms have moved sideways against one another by 1.0 Å in rms, so that layer has turned or rearranged under the rest of the film, and the results are for that structure. In PET-MAD this placing takes 1.02 J/m² to part, against a median of 0.99 for all 16.", "The ceramic's top, from which the height is taken, is at its highest Ti, and 0.27 Å above the bare face's. Of the atoms in its outer 1 Å, 4 of 8 Ti have risen by 0.13 to 0.27 Å and 1 of 8 Si has sunk by 0.12 Å. The rest have kept their heights within 0.1 Å.", "Relaxed from where they part, the two sides would give 1.47 J/m². The work to part is less, since a side lies lower when it's relaxed as it was first made.", "In every placing that PET-MAD tried, some atom left its layer, so this interface is not abrupt."]}, "run_times": ["search of a film's placings with PET-MAD (150 atoms): 243 s on 16 vCPUs (AMD EPYC).", "r²SCAN+rVV10 relaxation of a slab, 6 runs (54 to 150 atoms): 23 to 954 s each on 16 vCPUs (AMD EPYC, Intel Xeon)."]}